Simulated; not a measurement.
{"formula": "Sr2AlNbO6", "space_group": "Fm-3m", "property": "point defect", "of": {"defect": "Sm on Sr's site"}, "method": {"name": "HSE06 supercell at one k-point, with the atoms held where r²SCAN left them after a search in PBEsol, and corrected for its size, with the 4f electrons of Sm held in the core, as many as Sm³⁺ has", "program": "VASP 6.6.1, with our DFT code for the band gap and the permittivities, and pydefect 0.10.1 for the correction", "known_error": "This sort of defect wasn't checked systematically, but donors' levels deeper than 0.1 eV were 0.3 eV from measured ones on average, and anion vacancies' 0.5 eV; any level at which the 4f shell of Sm gains or loses an electron is missing, and so is any charge that needs one."}, "notes": ["Charges from +1 to −1 were calculated, in a supercell of 60 atoms whose images lie 9.5 Å apart. There, at one mean-value k-point, away from Γ, VASP relaxed ten defect structures with PBEsol, and then, with r²SCAN, the best at each charge that the defect held. A relaxation stops, often at its first step in the second functional, once it is predicted to gain under 4 meV more in the first or 8 meV in the second, and that gain is counted. One that runs out of steps may have up to 50 meV left. The size correction (after Kumagai and Oba) uses a static permittivity of 26.", "Only the nearest neighbours are listed, so longer bonds may be left out.", "In such a compound of Nb, HSE06's gap may be too wide as well as too narrow, and the levels' depths err with it.", "The remaining notes are on the crystal's structure and ground state.", "In a wide-gap oxide of Ti, V, Nb, Ta, Mo or W, the gap in r²SCAN is typically 0 to 15% below the measured edge of absorption, by our tests."], "caution": "Some of these results are doubtful; see the notes after them.", "structure": {"cell": {"a": 7.788}, "sites": [["Sr", "8c", 0.25, 0.25, 0.25], ["Al", "4a", 0, 0, 0], ["Nb", "4b", 0.5, 0.5, 0.5], ["O", "24e", 0.2455, 0, 0]], "relaxed_in": "r²SCAN", "starting_structure": "a calculated one from the Materials Cloud three-dimensional crystals database, as copied in the data set Massive Atomic Diversity"}, "values": {"host_band_gap_eV": 4.51, "stable_charges": [1, 0], "transition_levels": [{"charges": "+1/0", "above_valence_band_eV": null, "below_conduction_band_eV": null}]}, "ground_state": {"method": "r²SCAN", "program": "our DFT code", "energy_above_hull_meV_per_atom": 0, "magnetic_order": "none"}, "notes_on_the_results": {"notes": ["VASP then ran HSE06 on two of the defect's structures and on the perfect cell, with the atoms held. Those are the states that were stable in r²SCAN or might become so, and the hybrid hasn't tested any other charge. The valence-band top is the perfect cell's highest level, moved by r²SCAN's step from its k-point to the true top, and the gap of 4.5 eV is HSE06's by our DFT code.", "A carrier is widely spread in the hybrid. In so small a cell its exchange with itself and the size correction then make its level too deep, so that isn't settled.", "As the Fermi level rises through the gap, the defect's charge goes from +1 to 0. (+1/0) isn't settled, and came out 4.25 eV above the valence-band top and 0.26 eV below the conduction-band bottom. No negative state was found to be stable in the gap.", "Counting from the valence-band top, the study from r²SCAN's energies, in the same gap, has (+1/0) not settled.", "At a charge of +1, it has 12 O at 2.63 to 2.74 Å, where Sr had 12 O at 2.75 Å. At a charge of 0, with one unpaired electron and 91% of the atoms' spin on six Nb, it has 12 O at 2.43 to 2.94 Å, where Sr had 12 O at 2.75 Å.", "At a charge of 0 a carrier has a wide orbital, which in so small a cell gains up to 0.18 eV too much by exchange with itself, so it may be bound that much less.", "The 4f electrons of Sm are held in the core, so any band edge, level or trapping that they would bring is left out. Not every starting structure settled in the search for a distortion that traps an electron at a charge of +1, so a lower state at a charge of 0 may have been missed. At a charge of −1 the extra electrons spread widely from each of the search's usual starting structures that settled in PBEsol, whose conduction band lies too low. So four distorted starting structures were relaxed again at a k-point where that band lies 0.05 eV higher. None gave a settled structure with those electrons localised in the gap. A DX centre isn't ruled out."]}, "run_times": {"this_property": ["Our DFT code, r²SCAN single point (10 atoms, 4×4×4 k-mesh): 4 s on 4 vCPUs (Intel Xeon 6975P-C).", "Our DFT code, HSE06 single point (10 atoms, 4×4×4 k-mesh): 8 s on 16 vCPUs (Intel Xeon).", "Our DFT code, r²SCAN single point with band energies (10 atoms, 6×6×6 k-mesh, bands at 4 k-points): 6 s on 4 vCPUs (Intel Xeon 6975P-C).", "Our DFT code, r²SCAN DFPT Γ-point phonons, permittivity and Born charges with their ground state (10 atoms, 4×4×4 k-mesh, further k-points of its own for the field's response): 24 s on 4 vCPUs (AMD EPYC).", "pydefect, finite-size charge corrections, 14 runs: 2 to 3 s each on 4 vCPUs (AMD EPYC), summing to 32 s.", "Its runs, timed or not, include those on the perfect crystal, and the semilocal search for the defect's structures."]}}